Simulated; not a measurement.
{"formula": "LaVO4", "space_group": "P2_1/c", "property": "point defect", "of": {"defect": "V on La's site"}, "method": {"name": "HSE06 supercell at one k-point, with the atoms held where r²SCAN left them after a search in PBEsol, and corrected for its size", "program": "VASP 6.6.1, with our DFT code for the band gap and the permittivities, and pydefect 0.10.1 for the correction", "known_error": "This sort of defect wasn't checked systematically, but donors' levels deeper than 0.1 eV were 0.3 eV from measured ones on average, and anion vacancies' 0.5 eV."}, "notes": ["Charges from +3 to −2 were calculated, in a supercell of 72 atoms whose images lie 9.9 Å apart. There, at one mean-value k-point, away from Γ, VASP relaxed 35 defect structures with PBEsol, and then, with r²SCAN, the best at each charge that the defect held. A relaxation stops, often at its first step in the second functional, once it is predicted to gain under 4 meV more in the first or 8 meV in the second, and that gain is counted. One that runs out of steps may have up to 50 meV left. The size correction (after Kumagai and Oba) uses a static permittivity of 13.4 to 18.7 by axis.", "Where V has a partly filled d or f shell, its levels are less sure, since its structures and spins come from semilocal functionals, and a hybrid too can misplace such a shell.", "Only the nearest neighbours are listed, so longer bonds may be left out.", "The remaining notes are on the crystal's structure and ground state.", "A real form can lie above another if it is made at high pressure or temperature. DFT can also misrank two forms, as r²SCAN puts rutile above anatase, and hcp Co above bcc.", "In our tests on thirteen oxides of pentavalent V, the gap in r²SCAN was from 13% narrower than the measured one to 30% wider, and more often wider."], "caution": "Some of these results are doubtful; see the notes after them.", "values": {"host_band_gap_eV": 5.15, "stable_charges": [3, 2, 0, -1, -2], "further_charges_may_be_stable": true, "transition_levels": [{"charges": "+3/+2", "above_valence_band_eV": 0.3, "below_conduction_band_eV": 4.85}, {"charges": "+2/0", "above_valence_band_eV": 2.25, "below_conduction_band_eV": 2.9}, {"charges": "0/-1", "above_valence_band_eV": 3.52, "below_conduction_band_eV": 1.63}, {"charges": "-1/-2", "above_valence_band_eV": 4.67, "below_conduction_band_eV": 0.48}]}, "structure": {"cell": {"a": 6.724, "b": 7.29, "c": 8.4, "beta": 125.73}, "sites": [["La", "4e", 0.1756, 0.1564, 0.2781], ["V", "4e", 0.3138, 0.6649, 0.1988], ["O", "4e", 0.1116, 0.6562, 0.6141], ["O", "4e", 0.1814, 0.0016, 0.7541], ["O", "4e", 0.3424, 0.6054, 0.0181], ["O", "4e", 0.391, 0.2202, 0.1183]], "relaxed_in": "r²SCAN", "starting_structure": "a measured one from the Crystallography Open Database"}, "ground_state": {"method": "r²SCAN", "program": "our DFT code", "energy_above_hull_meV_per_atom": 10, "magnetic_order": "none"}, "notes_on_the_results": {"notes": ["VASP then ran HSE06 on six of the defect's structures and on the perfect cell, with the atoms held. Those are the states that were stable in r²SCAN or might become so, with any other spin that lay lowest in PBEsol but that neither of the two could hold, and the hybrid hasn't tested any other charge. The valence-band top is the perfect cell's highest level, moved by r²SCAN's step from its k-point to the true top, and the gap of 5.2 eV is HSE06's by our DFT code.", "As the Fermi level rises through the gap, the defect's charge goes from +3 to +2, then 0, then −1, then −2. (+3/+2) lies 0.30 eV above the valence-band top and 4.85 eV below the conduction-band bottom. (+2/0) lies 2.25 eV above the valence-band top and 2.90 eV below the conduction-band bottom. It takes more than one electron at once, but there the charge +1 lies 0.04 eV higher, so near that a negative U isn't shown. (0/−1) lies 3.52 eV above the valence-band top and 1.63 eV below the conduction-band bottom. (−1/−2) lies 4.67 eV above the valence-band top and 0.48 eV below the conduction-band bottom.", "Counting from the valence-band top, the study from r²SCAN's energies, in the same gap, has (+3/+2) at 0.47 eV; (+2/+1) at 2.30 eV; (+1/0) at 2.49 eV; (0/−1) at 3.48 eV; (−1/−2) at 4.90 eV.", "At a charge of +2, it has 5 O at 1.57 to 2.02 Å, where La had 9 O at 2.50 to 2.91 Å (of which 4 O are now 3.43 to 3.77 Å away), and lies 1.1 Å off the site, and one O atom has moved 2.6 Å towards the defect's site. At a charge of +3, with one unpaired electron and 60% of the atoms' spin on one O, it has 5 O at 1.58 to 2.00 Å, where La had 9 O at 2.50 to 2.91 Å (of which 4 O are now 3.40 to 3.79 Å away), and lies 1.1 Å off the site, and one O atom has moved 2.8 Å towards the defect's site. At a charge of 0, with two unpaired electrons and 93% of the atoms' spin on one V, it has 6 O at 1.98 to 2.24 Å, where La had 9 O at 2.50 to 2.91 Å (of which 3 O are now 3.14 to 3.68 Å away), and lies 0.7 Å off the site. At a charge of −1, with three unpaired electrons and 87% of the atoms' spin on one V, it has 5 O at 1.96 to 2.15 Å, where La had 9 O at 2.50 to 2.91 Å (of which 4 O are now 3.07 to 3.45 Å away), and lies 0.8 Å off the site. At a charge of −2, with two unpaired electrons and 65% of the atoms' spin on one V, it has 5 O at 2.01 to 2.14 Å, where La had 9 O at 2.50 to 2.91 Å (of which 4 O are now 3.10 to 3.71 Å away), and lies 0.9 Å off the site.", "At a charge of +3, HSE06 leaves a force of 1.8 eV/Å, net of any in the perfect cell, on an atom, so that state might gain up to some tenths of an eV by relaxing.", "In r²SCAN another spin lay about as low at a charge of −2. The hybrid may not have been run with that spin, so such a charge may be more stable than it seems here.", "In the study in r²SCAN, the last hole at a charge of +3 is bound hardly more deeply, if at all, than one that traps itself in the perfect crystal, which gains 0.49 eV with its self-interaction avoided. So it may belong or pass to the host, and that charge may not be stable. In the study in r²SCAN, the last electron at a charge of −2 is bound hardly more deeply, if at all, than one that traps itself in the perfect crystal, which gains 0.87 eV with its self-interaction avoided. So it may belong or pass to the host, and that charge may not be stable. In such a compound of V, HSE06's gap may be too wide as well as too narrow, and the levels' depths err with it.", "The remaining notes are on the crystal's structure and ground state.", "The crystal lies 10 meV per atom above another structure of this formula, one from the Materials Project in space group I4_1/amd."]}, "run_times": {"this_property": ["Our DFT code, r²SCAN single point (24 atoms, 36 k-points): 26 s on 4 vCPUs (Intel Xeon).", "Our DFT code, HSE06 single point with band energies (24 atoms, 20 k-points, bands at 3 k-points): 2.5 min on 16 vCPUs (AMD EPYC).", "Our DFT code, r²SCAN single point with band energies (24 atoms, 60 k-points, bands at 4 k-points): 11 s on 16 vCPUs (AMD EPYC).", "Our DFT code, r²SCAN DFPT Γ-point phonons, permittivity and Born charges with their ground state (24 atoms, 36 k-points, further k-points of its own for the field's response): 1.7 min on 16 vCPUs (AMD EPYC).", "pydefect, finite-size charge corrections, 37 runs: 2 to 4 s each on 4 vCPUs, summing to 86 s.", "Its runs, timed or not, include those on the perfect crystal, and the semilocal search for the defect's structures."]}}